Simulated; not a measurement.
{"formula": "TaIr2Pd", "space_group": "P4/mmm", "property": "optical response and colour of a metal", "method": {"name": "r²SCAN", "program": "dft", "known_error": "In our tests on 21 metals, its reflectance near 633 nm missed the measured one by 4 percentage points in the median, but by 19 to 28 in copper, TiN and AuAl₂, and in an earlier test by 38 in VN."}, "notes": ["The spectrum is that of independent particles, without local fields or spin–orbit coupling. The free electrons' damping isn't calculated, but taken as 0.1 eV. The transitions between bands are smeared by 0.1 eV, and their lifetimes, which would smooth peaks and dips, are left out.", "A reflectance is a flat surface's at normal incidence, and the colour is that of its mirror reflection in daylight. They and ε are means over polarisations. The film is free-standing and has that mean ε, and the sunlight is AM1.5G. The sphere is far smaller than the wavelength, and a value for a range is a mean over photon energy. The dip is the lowest clear local minimum from 390 to 750 nm, and its place is only rough.", "The lowest plasmon is taken as the first energy at which ε₁ rises through zero with an ε₂ under 2, or under 5 if that zero is sharp."], "values": {"unscreened_plasma_energy_of_free_electrons_eV": 4.73, "least_unscreened_plasma_energy_over_polarisations_eV": 4.53, "polarisation_of_plasmon_and_onset": "none, as they are those of the mean ε", "lowest_plasmon_eV": null, "interband_onset_eV": null, "reflectance_percent": {"450 nm": 62, "550 nm": 60, "633 nm": 56, "650 nm": 55}, "permittivity_at_633_nm": {"ε1": 24, "ε2": 30}, "dip_in_reflectance": {"wavelength_nm": 700, "reflectance_percent": 53}, "interband_ε2": {"0.5 eV": 21, "0.75 eV": 29, "1 eV": 34, "1.25 eV": 30, "1.5 eV": 27, "2 eV": 32, "3 eV": 33, "5 eV": 11}, "colour_CIELAB": {"L*": 82, "a*": -2, "b*": -3, "C*": 3}, "sunlight_absorbed_by_an_opaque_piece_percent": 41, "daylight_through_a_10_nm_film_percent": 10, "width_of_hyperbolic_range_eV": 0.0, "absorption_of_a_small_sphere_in_water_um2_per_um3": {"400 to 700 nm": 6.1, "700 to 1350 nm": 3.4}, "mean_interband_ε2_from_800_to_2500_nm": 29}, "structure": {"cell": {"a": 3.962, "c": 3.806}, "sites": [["Ta", "1a", 0, 0, 0], ["Ir", "2e", 0, 0.5, 0.5], ["Pd", "1c", 0.5, 0.5, 0]], "relaxed_in": "r²SCAN", "starting_structure": "a calculated one from the Alexandria database"}, "ground_state": {"method": "r²SCAN", "program": "dft", "energy_above_hull_meV_per_atom": 105, "magnetic_order": "none"}, "notes_on_the_results": {"notes": ["The free electrons' plasma energy is 4.73 eV (4.8 across c and 4.5 along c). The mean ε₁ first rises through zero at 0.67 eV, but with an ε₂ of 34 that is too damped to count as a plasmon. The mean ε has no plasmon up to 24 eV.", "Up to 8 eV, the mean ε₂ of the transitions between bands has local peaks of 34 at 1.0 eV and 44 at 2.5 eV. It is already over 1 at 0.3 eV, the lowest energy that is looked at, so no onset is given.", "At 633 nm, depending on the polarisation, it reflects 54% across c and 59% along c, a contrast of 5 points.", "The absorption of a small sphere of it in water has no strong, clear peak between 0.5 and 5 eV, but rises to 41 μm² per μm³ by 5 eV. The sphere's plasmon needs ε₁ near −3.5 and a small ε₂.", "From 2.66 eV to 3.18 eV, ε₁ is negative for one polarisation and positive for another. But to count as hyperbolic it has to be larger in size than ε₂ in both, and no such range is 0.05 eV wide. Within that stretch it comes nearest at 2.77 eV, where ε is 4.6 + 32i across c and −7.4 + 49i along c."]}, "run_times": {"this_property": ["r²SCAN single point with independent-particle optics (4 atoms, 972 k-points, 73 bands, k·p interpolation between the k-points): 66 s on 4 vCPUs (Intel Xeon)."]}}